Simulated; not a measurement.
{"formula": "C18H10F8N2O2", "space_group": "C2/c", "property": "orbital make-up of the electronic states", "method": {"name": "r²SCAN+rVV10, with Löwdin's projections of the states", "program": "our DFT code", "known_error": "In our tests on 61 crystals, our DFT code and VASP agreed within 0.05 eV on a centre and 1 point on a share nine times in ten, but another choice of orbitals often changes a share by 10 to 60% of itself, and typically moves a centre by 0.1 eV, or by 0.3 for an early metal's d and 0.7 for a metal's p."}, "notes": ["Our DFT code projects the states on free atoms' orbitals, made orthogonal by Löwdin's method, and our own script averages over energy, so counts and shares are approximate.", "A shell's centre is the mean energy of the middle 80% of its filled states, over all its element's atoms, and its marks are the means around their 10% and 90% points. Its count includes its share of the bonds, so a formally empty shell has one too.", "Energies are from the valence-band top, and states are counted down to −12 eV. A shell may have gaps between its marks, so its centre is a mean and needn't be a level. Weight in a distant band can pull a mark far out, and the centre too.", "The shares of the highest filled and the lowest empty state are means over any states that are degenerate with them. Those within 0.3 eV can differ, since a flatter band nearby can outweigh that state.", "The rest of the states lies in shells that aren't named, such as most elements' outer s, or in no orbital, as between the atoms.", "The remaining notes are on the crystal's structure and ground state.", "In a crystal of molecules, the gap in r²SCAN+rVV10 was typically 35 to 45% narrower than by G₀W₀ in our tests."], "caution": "Some of these results are doubtful; see the notes after them.", "values": {"filled_shells": {"C 2p": {"electrons_per_atom": 2.5, "centre_eV": -5.5, "lower_mark_eV": -10.0, "upper_mark_eV": -0.9}, "H 1s": {"electrons_per_atom": 0.7, "centre_eV": -5.37, "lower_mark_eV": -10.2, "upper_mark_eV": -2.6}, "O 2p": {"electrons_per_atom": 4.7, "centre_eV": -2.69, "lower_mark_eV": -6.3, "upper_mark_eV": -0.2}, "N 2p": {"electrons_per_atom": 3.5, "centre_eV": -5.09, "lower_mark_eV": -11.2, "upper_mark_eV": -0.3}, "F 2p": {"electrons_per_atom": 5.3, "centre_eV": -6.08, "lower_mark_eV": -9.3, "upper_mark_eV": -3.2}}, "shares_within_0.3_eV_of_the_valence_band_top_percent": {"C 2p": 37, "O 2p": 29, "N 2p": 19, "F 2p": 8, "H 1s": 4, "the rest": 2}, "shares_within_0.3_eV_of_the_conduction_band_bottom_percent": {"C 2p": 79, "O 2p": 6, "F 2p": 4, "N 2p": 3, "H 1s": 1, "the rest": 7}, "shares_of_the_highest_filled_state_percent": {"N 2p": 38, "O 2p": 26, "C 2p": 22, "H 1s": 9, "F 2p": 2, "the rest": 2}, "shares_of_the_lowest_empty_state_percent": {"C 2p": 82, "O 2p": 5, "F 2p": 4, "N 2p": 3, "H 1s": 1, "the rest": 6}}, "structure": {"cell": {"a": 29.765, "b": 8.431, "c": 6.553, "beta": 96.72}, "sites": [["C", "8f", 0.0443, 0.2448, 0.0597], ["C", "8f", 0.0663, 0.3776, 0.9953], ["C", "8f", 0.0688, 0.1322, 0.1801], ["C", "8f", 0.1122, 0.3991, 0.0477], ["C", "8f", 0.1147, 0.1545, 0.2354], ["C", "8f", 0.1369, 0.2858, 0.1693], ["C", "8f", 0.1856, 0.3127, 0.2478], ["C", "8f", 0.2057, 0.2758, 0.8918], ["C", "8f", 0.2371, 0.1477, 0.827], ["H", "8f", 0.1288, 0.5042, -0.0027], ["H", "8f", 0.1708, 0.2371, 0.8574], ["H", "8f", 0.2102, 0.3838, 0.8047], ["H", "8f", 0.2303, 0.0339, 0.898], ["H", "8f", 0.2321, 0.1368, 0.6607], ["O", "8f", 0.1956, 0.3399, 0.4326], ["N", "8f", 0.2159, 0.3099, 0.1104], ["F", "8f", 0.0002, 0.2245, 0.0072], ["F", "8f", 0.0416, 0.4857, 0.8832], ["F", "8f", 0.0484, 0.0027, 0.2393], ["F", "8f", 0.1375, 0.0424, 0.3505]], "relaxed_in": "r²SCAN+rVV10", "starting_structure": "a measured one from the Crystallography Open Database"}, "ground_state": {"method": "r²SCAN+rVV10", "program": "our DFT code", "energy_above_hull_meV_per_atom": 332, "magnetic_order": "none"}, "notes_on_the_results": {"notes": ["What a shell has below the lowest energy that is counted, as in the 2s bands of N, O and F, is left out, so its count can be short. That limit may run through a band here, so the marks and centres of C 2p, H 1s and N 2p may depend on it.", "The remaining notes are on the crystal's structure and ground state.", "Its volume ends 7% smaller than in the measured structure from which it began. The calculation leaves out thermal and zero-point expansion."]}, "run_times": {"this_property": ["Our DFT code, r²SCAN+rVV10 single point with density of states (80 atoms, 36 k-points, 441-point k-mesh for the density of states): 6.6 min on 16 vCPUs (Intel Xeon)."]}}